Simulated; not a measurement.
{"formula": "Ta2N", "space_group": "P-31m", "property": "dilute substitutional solute", "of": {"solute": "O", "on_the_site_of": "N"}, "method": {"name": "r²SCAN supercell, relaxed in a fixed cell and corrected for its strain", "program": "dft", "known_error": "In pure non-magnetic metals, plain r²SCAN missed 22 measured heats of solution by 0.13 eV on average and up to 0.5, 32 changes of volume by 0.6 Å³ and up to 3.8, with transition metals' the worst, and 18 bindings with a vacancy by 0.07 eV and up to 0.2, and all three heats at saturation were 0.3 to 0.7 eV too high; no compound was checked."}, "notes": ["One atom of O took the place of one of N in a supercell of 72 atoms that repeats every 9.9 Å, and the atoms were relaxed in the fixed cell. Each of two unlike sites was calculated.", "No site between the atoms was calculated. Each relaxation kept its starting symmetry, so a lower form with less would have been missed. Zero-point motion and the entropy of vibrations are left out.", "An element's sites are numbered in the order in which the structure lists them.", "The values leave out spin–orbit coupling."], "values": {"replaces": "N", "site": ["N", "1a", 0, 0, 0], "heat_of_solution_from_its_element_eV": -3.4, "chemical_potential_of_the_replaced_atom_for_that_heat_from_its_element_eV": -3.08, "heat_of_solution_at_saturation_eV": 0.96, "change_of_volume_Å3_per_solute_atom": 0.7}, "structure": {"cell": {"a": 5.292, "c": 4.928}, "sites": [["Ta", "6k", 0.3333, 0, 0.2466], ["N", "1a", 0, 0, 0], ["N", "2d", "1/3", "2/3", 0.5]], "relaxed_in": "r²SCAN", "starting_structure": "a calculated one from the Materials Project"}, "ground_state": {"method": "r²SCAN", "program": "dft", "energy_above_hull_meV_per_atom": 0, "magnetic_order": "none"}, "notes_on_the_results": {"notes": ["Its heat of solution on N1 is −3.40 eV, counted from O₂ molecules, so dissolving it gives off heat. That is for the growth of the host that favours the solute most, with a chemical potential, counted from the element at 0 K, of −3.08 eV for N, in equilibrium with solid Ta₈N from our own calculations. It would be −3.39 eV on N2. At saturation the heat on N1 is 0.96 eV, with chemical potentials, counted from the elements at 0 K, of −4.36 eV for O and −3.08 eV for N, in equilibrium with solid Ta₈N from our own calculations and solid Ta₄O₅ (structure by analogy). The higher that is, the less dissolves there. The other elements' sites weren't calculated, and may be cheaper.", "Relaxing moves the nearest atoms: 6 Ta by 0.03 Å outwards on average. By the cell's stress and the host's bulk modulus, each atom of O would swell the crystal by 0.7 Å³, or 5% of a mean atom's volume. No moment was put on the solute."]}, "run_times": {"this_property": ["Choice of a supercell: 2 s on 16 vCPUs (Intel Xeon).", "r²SCAN single point, 3 runs (9 atoms, 1,200 k-points): 18 to 19 s each on 4 vCPUs (AMD EPYC), summing to 55 s.", "r²SCAN single point, 4 runs (72 atoms): from 38 s (3×3×3 k-mesh, spin-polarised) to 97 s (150 k-points) on 16 vCPUs, summing to 4.8 min.", "r²SCAN relaxation in a fixed cell, 4 runs (72 atoms, 3×3×3 k-mesh): from 28 s (3 steps) to 47 s (4 steps) on 16 vCPUs (AMD EPYC), summing to 2.4 min.", "Together these used 2.0 vCPU-hours.", "Its runs, timed or not, include those on the perfect crystal, but not any shared ones behind its elements' energies and its competing phases."]}}